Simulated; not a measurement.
{"formula": "Sc5Si3", "space_group": "I4/mcm", "property": "Bader charges", "method": {"name": "r²SCAN, with Bader's analysis of the density", "program": "our DFT code", "known_error": "In our tests on over 100 crystals, our DFT code's and VASP's mean charges of an element differed by 0.01 e in the median, and by about 0.3 e at most, in perchlorates, where our DFT code's match a calculation with all the electrons."}, "notes": ["Sites are numbered by element in the order of the structure's list, and are given only where an element's atoms differ by 0.05 e or more.", "A Bader charge is not an oxidation state: in a salt it's usually smaller, and in an alloy it also counts how the atoms share the space.", "Our own script averages the atoms' charges, and gives any maximum of the density on a bond between two like atoms of a non-metal or metalloid to those atoms.", "Electrons between the atoms, as in an electride, count as an atom's unless the density has a maximum there."], "caution": "The crystal's structure or ground state is in some doubt; see the notes after the results.", "structure": {"cell": {"a": 10.64, "c": 5.433}, "sites": [["Sc", "4b", 0, 0.5, 0.25], ["Sc", "16k", 0.0821, 0.2152, 0], ["Si", "4a", 0, 0, 0.25], ["Si", "8h", 0.1591, 0.6591, 0]], "relaxed_in": "r²SCAN", "starting_structure": "a calculated one from the Alexandria database"}, "values": {"mean_charges_e": {"Sc": 1.33, "Si": -2.22}, "charges_of_unlike_sites_e": {"Sc1": 1.12, "Sc2": 1.38, "Si1": -1.92, "Si2": -2.36}, "mean_basin_volumes_Å3": {"Sc": 12.7, "Si": 30.0}}, "ground_state": {"method": "r²SCAN", "program": "our DFT code", "energy_above_hull_meV_per_atom": 52, "magnetic_order": "ferromagnetic"}, "notes_on_the_results": {"notes": ["The remaining notes are on the crystal's structure and ground state.", "The crystal lies 52 meV per atom above another structure of this formula, one from the Materials Project in space group P6_3/mcm.", "DFT often gives a metal weak moments that the real one lacks, so this one's may not be real."]}, "run_times": {"this_property": ["Our DFT code, r²SCAN single point with Bader charges (16 atoms, 320 k-points, spin-polarised): 57 s on 16 vCPUs (AMD EPYC)."]}}